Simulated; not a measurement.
{"formula": "Pb2PtBr8", "space_group": "C2/m", "property": "band gap", "method": {"name": "HSE06, without phonons or spin–orbit coupling, but for the values that name the coupling", "program": "dft", "known_error": "In our tests on nine compounds of Pd, Pt or Ir without moments, none an oxide, fluoride or chloride, HSE06 missed the measured gap by 0.3 eV on average, either way."}, "notes": ["HSE06's band edges were sought on its k-mesh, at points where the ground state's bands lie at or near their edges, and where its own levels pointed to a narrower gap. So a place that symmetry doesn't fix is usually taken from those bands, and is only rough.", "The change that spin–orbit coupling makes to the gap is from HSE06 made self-consistent with it.", "In our tests on five halides of Tl or Pb, HSE06's gap with the coupling was 0.4 to 1.0 eV narrower than the measured one.", "Coordinates of k are in the reciprocal axes of the conventional cell."], "structure": {"cell": {"a": 13.951, "b": 6.776, "c": 7.485, "beta": 92.82}, "sites": [["Pb", "4i", 0.1368, 0, 0.545], ["Pt", "2a", 0, 0, 0], ["Br", "4i", 0.1749, 0, 0.9432], ["Br", "4i", 0.322, 0, 0.4197], ["Br", "8j", 0.0338, 0.2513, 0.2346]], "relaxed_in": "r²SCAN+rVV10", "starting_structure": "a calculated one from the Alexandria database"}, "values": {"band_gap_eV": 2.02, "gap_type": "indirect", "valence_top_at": "near k = (0.03, 0.44, 0.01)", "conduction_bottom_at": "zone-boundary point k = (0.5, 0.5, −0.5)", "least_direct_gap_eV": 2.23, "least_direct_gap_at": "near k = (0, 0.5, 0)", "band_gap_with_spin_orbit_eV": 1.97, "least_direct_gap_with_spin_orbit_eV": 2.18}, "ground_state": {"method": "r²SCAN+rVV10", "program": "dft", "energy_above_hull_meV_per_atom": 65, "band_gap_eV": 1.36, "band_gap_with_spin_orbit_eV": 1.31, "magnetic_order": "none"}, "run_times": {"this_property": ["HSE06 single point with band energies, 2 runs (11 atoms): 12 s (48 k-points, bands at 5 k-points) and 13 s (15 k-points, bands at 3 k-points) on 16 vCPUs.", "HSE06+SOC single point with band energies (11 atoms, 15 k-points, bands at 3 k-points): 96 s on 16 vCPUs (Intel Xeon).", "Together these used 32 vCPU-minutes."]}}